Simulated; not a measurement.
{"formula": "BaIr2Ga2", "space_group": "I4/mmm", "property": "plasma frequency and Fermi velocity", "method": {"name": "r²SCAN", "program": "The DFT code and BoltzTraP2 26.3.1", "known_error": "In our tests on 28 metals, its plasma frequencies missed the measured ones by 13% in the median and were mostly too high, most of all in the magnets Fe and FeSn, at 1.7 and 2.6 times the measured."}, "notes": ["BoltzTraP2 interpolated the bands from 444 irreducible k-points. The sums over the Fermi surface are at 300 K, without spin–orbit coupling. The plasma frequency is Drude's, unscreened. All electrons are taken to have one mean free path λ, which isn't calculated. Correlations that make electrons heavier are left out."], "caution": "The crystal's structure or ground state is in some doubt; see the notes after the results.", "structure": {"cell": {"a": 4.402, "c": 10.609}, "sites": [["Ba", "2a", 0, 0, 0], ["Ir", "4d", 0, 0.5, 0.25], ["Ga", "4e", 0, 0, 0.3579]], "relaxed_in": "r²SCAN", "starting_structure": "a calculated one from the Alexandria database"}, "values": {"plasma_frequency_eV": 2.58, "rms_fermi_velocity_1e5_m_per_s": 5.07, "resistivity_times_mean_free_path_1e-16_ohm_m2": 42.1, "lowest_plasma_frequency_eV": 2.36, "highest_plasma_frequency_eV": 2.69, "resistivity_times_mean_free_path_along_best_axis_1e-16_ohm_m2": 41.4, "resistivity_times_mean_free_path_along_worst_axis_1e-16_ohm_m2": 43.8}, "ground_state": {"method": "r²SCAN", "program": "dft", "energy_above_hull_meV_per_atom": 69, "magnetic_order": "none"}, "notes_on_the_results": {"notes": ["The plasma frequency is 2.69 eV in the ab plane and 2.36 along c, with a root mean square of 2.58. On their own k-mesh, these sums have 0.20 states per eV and atom at the Fermi level.", "The resistivity times λ is 41.4 × 10⁻¹⁶ Ω m² in the ab plane and 43.8 along c, with a harmonic mean of 42.1.", "The remaining notes are on the crystal's structure and ground state.", "The crystal lies 69 meV per atom above another structure of this formula, one from OQMD in space group Fddd."]}, "run_times": {"this_property": ["r²SCAN single point with band energies, 4 runs (5 atoms, 512 k-points): from 11 s (bands at 89 k-points) to 20 s (bands at 320 k-points) on 4 vCPUs (Intel Xeon), summing to 62 s.", "r²SCAN single point with band energies (5 atoms, 512 k-points, bands at 444 k-points): 6 s on 16 vCPUs (Intel Xeon).", "BoltzTraP2, band interpolation and Boltzmann transport, 3 runs (5 atoms, 3 bands): from 5 s (444 irreducible k-points) to 6 s (180 irreducible k-points) on 4 vCPUs (Intel Xeon), summing to 17 s.", "Together these used 6.9 vCPU-minutes."]}}